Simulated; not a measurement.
{"formula": "Rb2SrV4O12", "space_group": "P4/nbm", "property": "phonon spectrum", "method": {"name": "harmonic phonons by finite displacements in r²SCAN", "program": "The DFT code for the forces and phonopy 4.13 for the interpolation, with our own scripts for the force constants and sums", "known_error": "In our tests of r²SCAN on insulators without moments, the highest optical frequency at Γ, without any longitudinal shift, was typically 1.3% from the measured one (91 crystals) and the entropy at 298 K 1.2% (62), with nine in ten within about 6 and 4%, but one soft polar mode was 30% too low."}, "notes": ["The force constants are from frozen waves at 6 distinct wavevectors, on a superlattice that is at least 10 Å across.", "The LO–TO splitting is from Born charges and ε∞ found by perturbation theory with r²SCAN.", "The optical frequencies at Γ are without the shift of the longitudinal modes.", "The sums over the modes are given whether or not the crystal survives to each temperature, and leave out anharmonicity and thermal expansion.", "An instability between the calculated wavevectors could be missed, as could a weak one to a uniform strain.", "The Debye temperature is that of a Debye spectrum with the same mean frequency, and can lie far from the usual one, which rests on the sound waves.", "The dispersion's lines are in the reciprocal axes of the conventional cell, and run from Γ up to the wave that doubles the primitive cell. A point with * is interpolated, which is least sure for the lowest branches, and can make a real mode imaginary. At ζ = 0 the longitudinal modes have their shift for that direction. Only the lowest and the highest modes are listed, and … stands for the rest.", "The remaining notes are on the crystal's structure and ground state.", "In a chromate or an alkali metal's vanadate, the gap in r²SCAN can be too wide, as four were by 15 to 23% in our tests."], "caution": "Some of these results are doubtful; see the notes after them.", "structure": {"origin_choice": 2, "cell": {"a": 11.063, "c": 5.488}, "sites": [["Rb", "4e", 0, 0, 0], ["Sr", "2a", 0.25, 0.25, 0], ["V", "8l", 0.5284, 0.25, 0.5], ["O", "8m", 0.1217, 0.8783, 0.4322], ["O", "16n", 0.0559, 0.2208, 0.261]], "relaxed_in": "r²SCAN", "starting_structure": "a calculated one from the Materials Project"}, "values": {"has_imaginary_modes": null, "highest_frequency_cm-1": 1035, "optical_frequencies_at_gamma_cm-1": [13, 20, 23, 43, 43, 46, 46, 56, 60, 60, 62, 65, 77, 78, 78, 80, 80, 80, 86, 88, 89, 94, 100, 104, 104, 106, 114, 114, 117, 121, 124, 130, 130, 131, 135, 140, 144, 144, 144, 149, 149, 191, 217, 217, 218, 218, 233, 234, 234, 245, 245, 245, 250, 255, 255, 259, 261, 262, 265, 265, 268, 307, 324, 334, 339, 339, 346, 353, 353, 353, 353, 356, 362, 363, 367, 367, 376, 376, 378, 444, 457, 504, 504, 513, 513, 557, 583, 694, 694, 838, 838, 857, 859, 859, 906, 914, 925, 925, 933, 933, 938, 939, 946, 956, 971, 971, 974, 974, 983, 992, 1002], "highest_longitudinal_frequency_at_gamma_cm-1": 1026, "frequencies_at_zone_boundary_cm-1": {"Z": [8, 15, 35, 52, 52, 54, 54, 59, 60, 60, 60, 72, 73, 73, 74, 74, 89, 93, 97, 97, 98, 103, 103, 107, 107, 112, 115, 115, 116, 123, 127, 131, 134, 134, 138, 138, 143, 145, 150, 150, 152, 152, 153, 162, 195, 212, 212, 218, 218, 224, 231, 231, 242, 242, 243, 245, 247, 252, 252, 253, 254, 266, 266, 286, 310, 320, 328, 340, 340, 348, 348, 351, 352, 352, 363, 363, 363, 365, 365, 366, 367, 380, 437, 454, 503, 503, 504, 504, 560, 577, 694, 694, 813, 813, 818, 818, 831, 891, 938, 941, 953, 954, 954, 954, 963, 963, 971, 971, 971, 971, 985, 989, 1009, 1035], "X": [23, 23, 33, 33, 40, 40, 43, 43, 47, 47, 49, 49, 55, 55, 72, 72, 72, 72, 78, 78, 88, 88, 94, 94, 95, 95, 106, 106, 114, 114, 119, 119, 121, 121, 126, 126, 129, 129, 132, 132, 145, 145, 161, 161, 202, 202, 220, 220, 232, 232, 237, 237, 243, 243, 249, 249, 254, 254, 258, 258, 259, 259, 271, 271, 327, 327, 329, 329, 345, 345, 349, 349, 353, 353, 360, 360, 368, 368, 372, 372, 376, 376, 450, 450, 507, 507, 513, 513, 572, 572, 694, 694, 848, 848, 858, 858, 910, 910, 926, 926, 929, 929, 939, 939, 949, 949, 964, 964, 972, 972, 987, 987, 997, 997], "M": [33, 33, 33, 33, 37, 37, 46, 46, 49, 49, 57, 57, 58, 58, 68, 68, 72, 72, 78, 78, 87, 87, 96, 96, 98, 98, 102, 102, 107, 107, 116, 116, 118, 118, 119, 119, 124, 124, 141, 141, 153, 153, 160, 160, 194, 194, 226, 226, 236, 236, 238, 238, 238, 238, 241, 241, 265, 265, 265, 265, 266, 266, 266, 266, 326, 326, 326, 326, 344, 344, 345, 345, 353, 353, 363, 363, 364, 364, 371, 371, 381, 381, 450, 450, 498, 498, 519, 519, 577, 577, 694, 694, 813, 813, 886, 886, 905, 905, 925, 925, 931, 931, 938, 938, 954, 954, 956, 956, 971, 971, 992, 992, 995, 995], "A": [35, 35, 42, 42, 52, 52, 57, 57, 60, 60, 60, 60, 69, 69, 78, 78, 87, 87, 91, 91, 101, 101, 106, 106, 116, 116, 119, 119, 126, 126, 128, 128, 129, 129, 134, 134, 140, 140, 143, 143, 156, 156, 158, 158, 195, 195, 220, 220, 226, 226, 234, 234, 236, 236, 236, 236, 248, 248, 259, 259, 267, 267, 272, 272, 324, 324, 326, 326, 343, 343, 348, 348, 356, 356, 357, 357, 368, 368, 369, 369, 369, 369, 442, 442, 497, 497, 510, 510, 570, 570, 694, 694, 792, 792, 847, 847, 858, 858, 938, 938, 952, 952, 956, 956, 966, 966, 968, 968, 970, 970, 989, 989, 1021, 1021], "R": [41, 41, 44, 44, 48, 48, 57, 57, 62, 62, 71, 71, 76, 76, 78, 78, 87, 87, 89, 89, 94, 94, 104, 104, 109, 109, 114, 114, 119, 119, 129, 129, 136, 136, 137, 137, 141, 141, 147, 147, 152, 152, 160, 160, 203, 203, 215, 215, 230, 230, 230, 230, 237, 237, 241, 241, 247, 247, 259, 259, 260, 260, 268, 268, 324, 324, 330, 330, 346, 346, 350, 350, 354, 354, 360, 360, 362, 362, 366, 366, 373, 373, 444, 444, 503, 503, 504, 504, 569, 569, 694, 694, 813, 813, 815, 815, 868, 868, 939, 939, 953, 953, 958, 958, 960, 960, 969, 969, 971, 971, 988, 988, 1023, 1023]}, "dispersion_cm-1": {"(ζ, 0, 0)": {"ζ = 0": [0, 0, 0, 13, 20, 23, 43, 45, 46, 47, 56, 60, 60, 62, 65, 77, 78, 80, "…", 974, 974, 983, 986, 992, 1002], "ζ = 1/4*": [14, 18, 21, 26, 29, 35, 42, 45, 46, 48, 50, 55, 60, 62, 63, "…", 974, 985, 987, 993, 1001], "ζ = 1/2": [23, 23, 33, 33, 40, 40, 43, 43, 47, 47, 49, 49, 55, 55, 72, 72, 72, 72, 77, 77, 88, 88, 94, 94, 95, 95, 106, 106, 114, 114, "…", 949, 949, 964, 964, 972, 972, 987, 987, 997, 997]}, "(ζ, ζ, 0)": {"ζ = 0": [0, 0, 0, 13, 20, 23, 43, 45, 46, 47, 56, 60, 60, 62, 65, 77, 78, 80, "…", 974, 974, 983, 986, 992, 1002], "ζ = 1/4*": [22, 26, 26, 32, 32, 39, 39, 40, 48, 53, 54, 57, 58, 59, 63, "…", 972, 988, 989, 993, 999], "ζ = 1/2": [33, 33, 33, 33, 37, 37, 46, 46, 49, 49, 57, 57, 58, 58, 68, 68, 72, 72, 78, 78, 87, 87, 96, 96, 98, 98, 102, 102, 107, 107, "…", 954, 954, 956, 956, 971, 971, 992, 992, 995, 995]}, "(0, 0, ζ)": {"ζ = 0": [0, 0, 0, 20, 22, 23, 43, 43, 46, 46, 56, 60, 60, 62, 65, 77, 78, 78, 80, 80, 80, 86, "…", 974, 974, 983, 992, 1002, 1026], "ζ = 1/4*": [33, 36, 36, 37, 38, 38, 48, 49, 62, 63, 63, 69, 73, 77, 77, 81, 82, 83, 83, 86, "…", 973, 973, 988, 994, 998, 1032], "ζ = 1/2": [8, 15, 35, 52, 52, 54, 54, 59, 60, 60, 60, 72, 73, 73, 74, 74, 89, 93, 97, 97, 98, "…", 971, 971, 985, 989, 1009, 1035]}}, "density_of_states": {"bin_width_cm-1": 100, "percent_of_modes": [21, 19, 16, 16, 2, 5, 2, 0, 5, 13, 1]}, "mean_frequency_cm-1": 362, "mean_frequency_by_element_cm-1": {"Rb": 74, "Sr": 127, "V": 411, "O": 413}, "debye_temperature_of_the_mean_frequency_K": 695, "widest_gap_cm-1": 111, "branch_groups": [{"branches": 44, "range_cm-1": [0, 175], "kinetic_energy_percent": {"O": 42, "Rb": 27, "V": 17, "Sr": 13}}, {"branches": 20, "range_cm-1": [191, 286], "kinetic_energy_percent": {"O": 80, "V": 19}}, {"branches": 18, "range_cm-1": [307, 381], "kinetic_energy_percent": {"O": 86, "V": 14}}, {"branches": 2, "range_cm-1": [437, 457], "kinetic_energy_percent": {"O": 57, "V": 43}}, {"branches": 4, "range_cm-1": [497, 519], "kinetic_energy_percent": {"V": 59, "O": 41}}, {"branches": 2, "range_cm-1": [557, 583], "kinetic_energy_percent": {"V": 71, "O": 29}}, {"branches": 2, "range_cm-1": [694, 694], "kinetic_energy_percent": {"O": 82, "V": 18}}, {"branches": 18, "range_cm-1": [792, 974], "kinetic_energy_percent": {"O": 77, "V": 23}}, {"branches": 4, "range_cm-1": [983, 1035], "kinetic_energy_percent": {"O": 76, "V": 24}}], "zero_point_energy_meV_per_atom": 67.4, "vibrational_free_energy_meV_per_atom": {"50 K": 67, "100 K": 63, "200 K": 49, "298 K": 26, "600 K": -78, "1000 K": -271}, "vibrational_entropy_J_per_K_mol_atoms": {"50 K": 3.6, "100 K": 9.2, "200 K": 18.5, "298 K": 25.4, "600 K": 40.1, "1000 K": 52.0}, "isochoric_heat_capacity_J_per_K_mol_atoms": {"50 K": 5.7, "100 K": 10.6, "200 K": 16.0, "298 K": 18.9, "600 K": 22.7, "1000 K": 24.0}, "isochoric_specific_heat_at_298_K_J_per_g_K": 0.547, "mean_on_site_force_constant_N_per_m": {"Rb": 34, "Sr": 96, "V": 800, "O": 256}, "rms_displacement_along_one_axis_at_298_K_Å": null, "rms_displacement_along_one_axis_at_0_K_Å": null, "rms_displacement_by_axis_at_298_K_Å": null}, "ground_state": {"method": "r²SCAN", "program": "dft", "energy_above_hull_meV_per_atom": 2, "magnetic_order": "none"}, "notes_on_the_results": {"notes": ["The mode of 8 cm⁻¹ at Z is within the calculation's noise of zero, and so might be imaginary.", "The zone's boundary is listed only where a wave doubles the cell. The softest mode there has 41% of its kinetic energy on O, 35% on Rb and 25% on V, and moves the atoms mostly perpendicular to c. O moves furthest.", "A mode at Γ or on the zone's boundary is too soft, beside the calculation's noise, to be sure of its frequency or that it's real, so the displacements are unsettled and may be far off, and the sums at 50 to 200 K are less sure than the rest."]}, "run_times": {"this_property": ["r²SCAN single point (38 atoms, 32 k-points): 56 s on 4 vCPUs (Intel Xeon).", "r²SCAN single point, 75 runs: from 15 s (38 atoms, 32 k-points) to 1.9 min (76 atoms, 16 k-points) on 16 vCPUs, summing to 62 min.", "r²SCAN DFPT permittivity and Born charges with their ground state (38 atoms, 12 k-points, further k-points of its own for the field's response): 79 s on 4 vCPUs (Intel Xeon 6975P-C).", "phonopy, phonon spectrum and thermal properties from given force constants (38 atoms): 5 s on 4 vCPUs (AMD EPYC).", "phonopy, phonon density of states from given force constants (38 atoms): 2 s on 4 vCPUs (AMD EPYC).", "phonopy, phonon dispersion from given force constants (38 atoms): 2 s on 4 vCPUs (AMD EPYC).", "Together these used 17 vCPU-hours."]}}